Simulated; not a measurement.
{"formula": "ZrTa5", "space_group": "Cmmm", "property": "Bader charges", "method": {"name": "r²SCAN, with Bader's analysis of the density", "program": "our DFT code", "known_error": "In our tests on over 100 crystals, our DFT code's and VASP's mean charges of an element differed by 0.01 e in the median, and by about 0.3 e at most, in perchlorates, where our DFT code's match a calculation with all the electrons."}, "notes": ["Sites are numbered by element in the order of the structure's list, and are given only where an element's atoms differ by 0.05 e or more.", "A Bader charge is not an oxidation state: in a salt it's usually smaller, and in an alloy it also counts how the atoms share the space.", "Our own script averages the atoms' charges, and gives any maximum of the density on a bond between two like atoms of a non-metal or metalloid to those atoms.", "Electrons between the atoms, as in an electride, count as an atom's unless the density has a maximum there.", "The values leave out spin–orbit coupling."], "values": {"mean_charges_e": {"Zr": 0.91, "Ta": -0.18}, "charges_of_unlike_sites_e": {"Ta1": -0.41, "Ta2": -0.16, "Ta3": -0.09}, "mean_basin_volumes_Å3": {"Zr": 15.3, "Ta": 19.4}}, "structure": {"cell": {"a": 3.333, "b": 14.181, "c": 4.759}, "sites": [["Zr", "2a", 0, 0, 0], ["Ta", "2c", 0.5, 0, 0.5], ["Ta", "4i", 0, 0.3276, 0], ["Ta", "4j", 0, 0.168, 0.5]], "relaxed_in": "r²SCAN", "starting_structure": "a calculated one from the Alexandria database"}, "ground_state": {"method": "r²SCAN", "program": "our DFT code", "energy_above_hull_meV_per_atom": 107, "magnetic_order": "none"}, "run_times": {"this_property": ["Our DFT code, r²SCAN single point with Bader charges (6 atoms, 864 k-points): 53 s on 4 vCPUs (Intel Xeon)."]}}